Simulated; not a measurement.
{"formula": "ZnS", "space_group": "P6_3mc", "property": "second-order optical susceptibility", "method": {"name": "r²SCAN perturbation theory to third order, for the electrons at low frequency with the ions held", "program": "The DFT code, with our own scripts for the figures over directions", "known_error": "In our tests on 17 crystals with gaps over 1.5 eV in r²SCAN, a main entry was typically 15% from the one measured with infrared light and at worst 3 times it, in NaNO₂, and small entries were far rougher."}, "notes": ["The response has local fields but no excitons, and keeps r²SCAN's own gap, which is about 2.7 eV on its k-mesh, though a mesh can miss the band edges.", "d is half of χ⁽²⁾, in Voigt's notation with x along a and z along c. Symmetry, and Kleinman's at low frequency, gives the entries that aren't listed, and all change sign in the inverted crystal.", "A powder's d is Kurtz and Perry's root mean square over orientations, which ignores phase matching. The largest d is a size, without its sign.", "The remaining notes are on the crystal's structure and ground state.", "The gap in r²SCAN is typically 20 to 30% too narrow, by our tests."], "values": {"powder_d_pm_per_V": 6.08, "largest_d_with_pump_and_harmonic_polarised_alike_pm_per_V": 11.5, "light_polarised_for_that_d": "along c", "d_pm_per_V": {"d33": 11.5, "d31": -5.44}, "refractive_indices_for_light_polarised": {"across c": 2.328, "along c": 2.331}, "miller_ratio_pm_per_V": 0.07}, "measured": ["Measured on ZnS (wurtzite, P63mc): refractive index 2.25 (at 5000 nm, in the basal plane).", "Measured on ZnS (α, P63mc): refractive index 2.368 (at 600 nm, along c, 298 K).", "Measured on ZnS (wurtzite, P63mc): refractive index 2.356 (at 589 nm, in the basal plane).", "Measured on ZnS (α, P63mc): refractive index 2.358 (at 625 nm, along c, 298 K).", "Measured on ZnS (wurtzite, P63mc): refractive index 2.354 (at 625 nm, in the basal plane).", "Measured on ZnS (wurtzite, P63mc): refractive index 2.35 (single crystal, at 671 nm, along c, artificial crystals, microscope)."], "structure": {"cell": {"a": 3.811, "c": 31.137}, "sites": [["Zn", "2a", 0, 0, 0], ["Zn", "2a", 0, 0, 0.2002], ["Zn", "2b", "1/3", "2/3", 0.1001], ["Zn", "2b", "1/3", "2/3", 0.4001], ["Zn", "2b", "1/3", "2/3", 0.8001], ["S", "2a", 0, 0, 0.0749], ["S", "2a", 0, 0, 0.2751], ["S", "2b", "1/3", "2/3", 0.1752], ["S", "2b", "1/3", "2/3", 0.475], ["S", "2b", "1/3", "2/3", 0.8751]], "relaxed_in": "r²SCAN", "starting_structure": "a measured one from the Crystallography Open Database"}, "ground_state": {"method": "r²SCAN", "program": "dft", "energy_above_hull_meV_per_atom": 0, "magnetic_order": "none"}, "notes_on_the_results": {"notes": ["Miller's ratio is the powder's d over the cube of the mean linear susceptibility. The run bounds its own numerical error at 0.01 pm/V in an entry of d."]}, "run_times": {"this_property": ["r²SCAN DFPT Raman tensors and χ⁽²⁾ with their ground state (20 atoms, 36 k-points, 200-point k-mesh for the density and further k-points of its own for the field's response): 3.9 min on 16 vCPUs (AMD EPYC)."]}}